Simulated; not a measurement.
{"formula": "CaV4O9", "space_group": "P4/n", "property": "core-level binding energy in X-ray photoemission", "of": {"line": "Ca 2p3/2"}, "method": {"name": "r²SCAN+U (U = 1 eV on V) without the valence electrons' spin–orbit coupling, with a core electron taken out of one atom in a supercell of 56 atoms, and the valence electrons relaxed (ΔSCF)", "program": "dft", "known_error": "We have set no line with a U against a measurement. Without one, r²SCAN's own energies in crystals with a gap were usually too high, by up to 1.3 eV for a 1s line and 3.8 for others."}, "notes": ["The spins were started in the crystal's antiferromagnetic order.", "Counted from the valence band's top, an energy tells as much of that top as of the atom's charge, and a spectrum that is counted from the Fermi level would lie higher.", "The energies are the calculation's own, with no measured line to set their scale. In the supercell, the DFT code's search for a lower state of the electrons was off. Satellites, vibrations and surfaces are left out.", "The remaining notes are on the crystal's structure and ground state.", "r²SCAN+U can choose the wrong magnetic order, or give one to a crystal that really has none.", "A U can give moments to a compound with one d electron that really has none, as it does the metal SrVO₃, and VO₂, whose ions really pair."], "caution": "The crystal's structure or ground state is in some doubt; see the notes after the results.", "structure": {"origin_choice": 2, "cell": {"a": 8.303, "c": 5.007}, "sites": [["Ca", "2c", 0.25, 0.25, 0.3361], ["V", "8g", 0.0367, 0.6589, 0.1306], ["O", "2a", 0.25, 0.75, 0], ["O", "8g", 0.0002, 0.3227, 0.5552], ["O", "8g", 0.0434, 0.1431, 0.0334]], "relaxed_in": "r²SCAN+U (U = 1 eV on V)", "starting_structure": "a measured one from the Crystallography Open Database"}, "values": {"binding_energy_from_the_valence_band_top_eV": 347.48, "counted_from": "the valence band's top"}, "ground_state": {"method": "r²SCAN+U", "program": "dft", "energy_above_hull_meV_per_atom": 6, "magnetic_order": "antiferromagnetic", "kind_of_order_is_decided_in_this_method": false}, "notes_on_the_results": {"notes": ["The same calculation in plain r²SCAN gives 348.01 eV.", "The hole leaves the supercell charged. The DFT code adds 0.54 eV for its periodic images, with the electrons' permittivity of 4.2 to 4.3 that it gives in PBEsol+U.", "The remaining notes are on the crystal's structure and ground state.", "Learned potentials relaxed some other structures of this formula and put them higher, and DFT didn't calculate them, so one may still be lower.", "The magnetic order is undecided, since the lowest states are too close to rank with confidence."]}, "run_times": {"this_property": ["r²SCAN+U single point (56 atoms, 8 k-points, spin-polarised): 99 s on 4 vCPUs (Intel Xeon).", "PBEsol+U DFPT permittivity and Born charges with their ground state (56 atoms, 36 k-points, 144-point k-mesh for the field's response in a reduced basis, spin-polarised): 11 min on 32 vCPUs (AMD EPYC).", "pydefect, image-charge correction: 1 s on 4 vCPUs (Intel Xeon).", "r²SCAN+U ΔSCF core-level binding energy from a ground state and a core-hole run (56 atoms, 8 k-points, spin-polarised): 52 s on 16 vCPUs (AMD EPYC).", "r²SCAN single point (56 atoms, 8 k-points, spin-polarised): 91 s on 4 vCPUs (Intel Xeon).", "r²SCAN ΔSCF core-level binding energy from a ground state and a core-hole run (56 atoms, 8 k-points, spin-polarised): 78 s on 16 vCPUs (AMD EPYC).", "Together these used 6.8 vCPU-hours."]}}